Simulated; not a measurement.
{"step": "COH* → OH* + C*", "face": "ScSi(010)", "about": "Part of a network of reactions for the thermal atomic layer deposition of ScSi on itself. The slab was cut from the crystal at rev-vdW-DF2's lattice (a = 3.975, b = 9.870, c = 3.658 Å), and is 7.6 Å thick, with its lowest 50% of atoms held and Sc and Si outermost. In rev-vdW-DF2 it had the lowest surface energy of 26 endings of 9 low-index faces that aren't polar, each in its smallest cell, at chemical potentials midway between those of the film's equilibria with its two neighbouring solids. In rev-vdW-DF2's tests of this slab with Cl, CO and an adatom, a finer k-mesh than the energies' moved an energy of adsorption by up to 0.01 eV (0.6%), a wider cell (where the site was the same) by 0.007 eV (0.3%), and more held layers by 0.02 eV (1.1%), where the percentages are of those energies' mean size. Its low work function can bring the program's warning of density in the vacuum, but 7.5 Å more vacuum moved the energies of HN(CH₃)₂, CH₃ and Br by at most 0.001 eV (0.1% of their binding).", "method": "Plane-wave PAW DFT in our DFT code. rev-vdW-DF2 made the structures and vibrations, from starts that learned potentials proposed, and r²SCAN+rVV10, optB88-vdW and RPBE are single points on those structures. optB88-vdW is close kin to rev-vdW-DF2, so their agreement shows little, and RPBE has no dispersion, so it binds large fragments too weakly. A star marks what is adsorbed. Each fragment is alone in its cell on a clean face, where a film that grows is crowded and rough. Energies are electronic, with no zero-point energy unless they say so. The slab is Sc32Si32, with its lowest 32 atoms held, in a cell of 1.16 nm² by 25 Å, with a dipole correction. Its k-mesh is 2×2 shifted for structures and 3×3 for energies, which are extrapolated from a Gaussian smearing of 0.2 eV. Each energy had a search for lower electronic states. rev-vdW-DF2's also tested for a magnet, and the other methods have spin only where it found one. Wavenumbers are with the slab held still, so by the reduced mass the stretch of a bond to one of its atoms is too low, by up to about half where that atom is much the lighter. Reactants and products are each at their lowest found, and apart, from runs that aren't among those timed here. Atoms count as bonded within 1.22 times the sum of their covalent radii plus 0.1 Å, and hollows of different stacking aren't told apart.", "search": "The learned potential PET-MAD began 18 scans and 40 guesses with the bonds half made, and refined the lowest, which it also tried at 24 other places. Another learned potential climbed from 32 copies of the lowest tops. DFT tried 2 of the lowest paths, and a lower one may exist. Moves between sites and conformers are taken to be faster than the step. One calculator jumped between all these structures, which is the likely cause of any warning on its trajectory's energy.", "known_errors": ["Against 15 barriers of small molecules on Ru, Rh, Ir and NiAl, derived from measurements (three are those of functionals that match molecular beams, one of them RPBE), the mean absolute error was 0.41 eV (46% of the mean size) in rev-vdW-DF2, 0.50 (55%) in r²SCAN+rVV10, 0.35 (39%) in optB88-vdW and 0.16 (18%) in RPBE. On average rev-vdW-DF2 put the 7 from the gas 0.56 eV (77%) too low, the 5 splittings on the surface 0.29 eV (31%) too low and the 3 recombinations 0.28 eV (22%) too high. In rev-vdW-DF2, 29 differences between them of over 0.2 eV (0.87 on average) were 58% off, and 86% had the right sign. So rev-vdW-DF2 missed our pass mark (0.2 eV and 25%, with differences under 50% off and 85% right in sign). RPBE met it. Trends between faces are barely tested. No measured case had a halogen, a precursor or a large ligand, or was on Mo or a silicide.", "A random 162 steps were searched again on PET-MAD alone, about three times as hard and from another seed. In rev-vdW-DF2 its top was over 0.1 eV lower (about 14% of a typical barrier) in 24, and that much higher in 11. Only 10 of the lower ones were converged saddles that lead to the products, and those were at most 0.5 eV lower.", "As a test of the program alone, VASP made r²SCAN+rVV10 single points on the same structures for 1099 steps of smaller fragments without spin. Its barriers differed from our DFT code's by a mean 0.004 eV (0.6% of their mean size), and by at most 0.03."], "outcome": "On the lowest proposed path DFT found no saddle, and its start relaxed straight to the products. The top is no stationary point: DFT relaxed it with its reacting coordinates held where PET-MAD's path was highest, and with springs on any other bond within the adsorbate that was about to part.", "top_above_the_reactants_eV": {"rev-vdW-DF2": 0.0, "r²SCAN+rVV10": 0.0, "optB88-vdW": 0.01, "RPBE": 0.0, "range": "0.01 eV, of values near zero (0.01 eV without RPBE)"}, "reaction_energy_eV": {"rev-vdW-DF2": -1.7, "r²SCAN+rVV10": -1.76, "optB88-vdW": -1.72, "RPBE": -1.62, "range": "0.14 eV, 8% of their mean size (0.06 eV without RPBE)", "signs": "agree"}, "rates": {"about": "By transition-state theory, at kT/h over the highest in free energy of the top and the two sides, with no tunnelling, diffusion or count of equivalent paths. Where two fragments meet, a constant is per site, and is to be multiplied by both coverages. The adsorbate's atoms vibrate harmonically on a rigid slab, with imaginary modes and those under 50 cm⁻¹ raised to that, which understates the entropy of what is loosely bound.", "°C": [200, 300, 400], "forward": {"rev-vdW-DF2_zero_point_change_to_the_top_eV": 0.0, "rev-vdW-DF2_prefactor_over_the_top_at_300_°C_per_s": "3.0e+12", "log10_rate_constant_per_s": {"rev-vdW-DF2": [12.4, 12.4, 12.4], "r²SCAN+rVV10": [12.4, 12.4, 12.5], "optB88-vdW": [12.3, 12.3, 12.4], "RPBE": [12.4, 12.4, 12.4], "range": [0.1, 0.1, 0.1], "range_without_RPBE": [0.1, 0.1, 0.1]}}, "backward": {"rev-vdW-DF2_zero_point_change_to_the_top_eV": -0.01, "rev-vdW-DF2_prefactor_over_the_top_at_300_°C_per_s": "6.1e+12", "log10_rate_constant_per_s": {"rev-vdW-DF2": [-5.2, -2.0, 0.2], "r²SCAN+rVV10": [-5.9, -2.6, -0.3], "optB88-vdW": [-5.5, -2.3, 0.0], "RPBE": [-4.4, -1.4, 0.7], "range": [1.5, 1.2, 1.0], "range_without_RPBE": [0.7, 0.6, 0.5]}}}, "in_rev-vdW-DF2": {"apart": {"COH*": "C to 2 Sc and 1 Si; O to 2 Sc", "C*": "C to 3 Sc and 2 Si", "OH*": "O to 2 Sc"}, "along_the_path": {"top": {"eV_against_the_top_on_the_structures_mesh": 0.0, "parting_C1–O2_Å": 1.58, "bonded": "C to 2 Sc and 1 Si; O to 2 Sc"}, "after": {"eV_against_the_top_on_the_structures_mesh": -1.51, "parting_C1–O2_Å": 2.91, "bonded": "C to 2 Sc and 1 Si; O to 2 Sc"}}, "at_the_top": {"bonds_to_the_slab_Å": {"C1–Si(s)": [1.84], "C1–Sc(s)": [2.4, 2.4], "O2–Sc(s)": [2.41, 2.41]}, "own_bonds_Å": {"C1–O2": 1.58, "O2–H3": 0.97}, "bader_charge_e": -1.9, "bader_charges_e": {"C1": -1.33, "O2": -1.13, "H3": 0.56}, "work_function_eV": {"clean": 2.93, "with_it": 2.81}, "d_band_centre_of_the_bonded_atoms_when_clean_eV": 1.38, "largest_move_of_a_slab_atom_Å": 0.48, "wavenumbers_cm-1": "148 177 247 291 489 518 623 986 3646", "structure_Å": "C1 0.00 0.00 0.91; O2 1.04 -0.96 1.62; H3 0.93 -0.85 2.58; Si(s) 0.24 -0.22 -0.90; Sc(s) -2.25 -0.24 0.11; Sc(s) 0.05 2.26 0.11; Sc(s) 2.77 -0.23 0.09; Sc(s) 0.46 -2.73 0.09"}}, "notes": ["Another path has a saddle in rev-vdW-DF2, at +0.32 eV from this top."], "run_times": ["a search for a fragment's poses with the learned potential PET-MAD (67 atoms): 146 s on 16 vCPUs (Intel Xeon).", "a search for a step's saddles with the learned potential PET-MAD (67 atoms): 420 s on 16 vCPUs (AMD EPYC).", "rev-vdW-DF2 search for a saddle and its ends in our DFT code, with the learned potential PET-MAD choosing the steps (67 atoms): 1,784 s on 16 vCPUs (Intel Xeon).", "rev-vdW-DF2 relaxation of a slab in our DFT code (64 atoms): 66 s on 16 vCPUs (Intel Xeon).", "rev-vdW-DF2 single point on a slab in our DFT code, with a search for lower electronic states, 3 runs (64 to 67 atoms): 26 to 352 s each on 16 vCPUs (AMD EPYC, Intel Xeon).", "r²SCAN+rVV10 single point on a slab in our DFT code, with a search for lower electronic states, 2 runs (64 to 67 atoms): 99 to 197 s each on 16 vCPUs (AMD EPYC, Intel Xeon).", "optB88-vdW single point on a slab in our DFT code, with a search for lower electronic states, 2 runs (64 to 67 atoms): 34 to 98 s each on 16 vCPUs (AMD EPYC, Intel Xeon).", "RPBE single point on a slab in our DFT code, with a search for lower electronic states, 2 runs (64 to 67 atoms): 43 to 48 s each on 16 vCPUs (AMD EPYC, Intel Xeon).", "searches for saddles and their ends with a learned potential, and not DFT (67 atoms): 12 s on one shared H100.", "rev-vdW-DF2 force constants of an adsorbate by finite differences in our DFT code (67 atoms): 454 s on 16 vCPUs (Intel Xeon)."]}